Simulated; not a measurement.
{"formula": "MgFeNpO6", "space_group": "P-31c", "property": "orbital make-up of the electronic states", "method": {"name": "r²SCAN+U (U = 2.5 eV on Fe and 1 eV on Np), with Löwdin's projections of the states", "program": "dft", "known_error": "We haven't tested it with a U on an f shell, and without a U another choice of orbitals often changes a share by 10 to 60% of itself, and typically moves a centre by 0.1 eV, or by 0.3 for an early metal's d and 0.7 for a metal's p."}, "notes": ["The DFT code projects the states on free atoms' orbitals, made orthogonal by Löwdin's method, and our own script averages over energy, so counts and shares are approximate.", "A shell's centre is the mean energy of the middle 80% of its filled states, over all its element's atoms, and its marks are the means around their 10% and 90% points. Its count includes its share of the bonds, so a formally empty shell has one too.", "What a shell has below the lowest energy that is counted, as in the 2s bands of N, O and F, is left out, so its count can be short.", "Energies are from the valence-band top, and states are counted down to −12 eV. A shell may have gaps between its marks, so its centre is a mean and needn't be a level. Weight in a distant band can pull a mark far out, and the centre too.", "The U lowers the filled states of the shell that it acts on and raises the empty ones, so these figures depend on its size.", "In reality the 5f states of Np are much changed by spin–orbit coupling and by correlation, which are left out, so their figures are only a rough guide.", "The shares of the highest filled and the lowest empty state are means over any states that are degenerate with them. Those within 0.3 eV can differ, since a flatter band nearby can outweigh that state.", "The rest of the states lies in shells that aren't named, such as most elements' outer s, or in no orbital, as between the atoms. Most metals' empty p shells aren't projected on, so their neighbours' counts and shares take in part of that weight.", "The d shell of Np is wide enough to take in part of the neighbours' states, so its weight in the filled states can be too high.", "The remaining notes are on the crystal's structure and ground state.", "In our tests on oxides, the gap in r²SCAN with a U missed measured ones by 0.5 eV on average, and was about as often too wide as too narrow.", "With spin–orbit coupling a gap in r²SCAN+U is usually too narrow, so it needn't be nearer the real one than the gap without.", "r²SCAN+U can choose the wrong magnetic order, or give one to a crystal that really has none."], "caution": "The crystal's structure or ground state is in some doubt; see the notes after the results.", "structure": {"cell": {"a": 5.204, "c": 8.788}, "sites": [["Mg", "2c", "1/3", "2/3", 0.25], ["Fe", "2b", 0, 0, 0], ["Np", "2d", "2/3", "1/3", 0.25], ["O", "12i", 0.0092, 0.3352, 0.6283]], "relaxed_in": "r²SCAN+U (U = 2.5 eV on Fe and 1 eV on Np)", "starting_structure": "a calculated one from the Alexandria database"}, "values": {"filled_shells": {"Fe 3d": {"electrons_per_atom": 5.6, "centre_eV": -5.98, "lower_mark_eV": -6.8, "upper_mark_eV": -2.1}, "Np 6d": {"electrons_per_atom": 1.7, "centre_eV": -3.79, "lower_mark_eV": -5.2, "upper_mark_eV": -1.9}, "Np 5f": {"electrons_per_atom": 3.5, "centre_eV": -2.18, "lower_mark_eV": -3.8, "upper_mark_eV": -0.7}, "O 2p": {"electrons_per_atom": 4.7, "centre_eV": -2.41, "lower_mark_eV": -4.6, "upper_mark_eV": -0.6}}, "shares_within_0.3_eV_of_the_valence_band_top_percent": {"O 2p": 80, "Np 5f": 8, "Fe 3d": 5, "the rest": 5}, "shares_within_0.3_eV_of_the_conduction_band_bottom_percent": {"Np 5f": 98, "O 2p": 1}, "shares_of_the_highest_filled_state_percent": {"O 2p": 78, "Np 5f": 11, "Fe 3d": 5, "the rest": 5}, "shares_of_the_lowest_empty_state_percent": {"Np 5f": 99}}, "ground_state": {"method": "r²SCAN+U", "program": "dft", "energy_above_hull_meV_per_atom": 176, "magnetic_order": "antiferromagnetic"}, "notes_on_the_results": {"notes": ["The remaining notes are on the crystal's structure and ground state.", "A non-collinear magnetic order, of which none was calculated, is likely to be lower.", "The ground state's band edges weren't searched for again with spin–orbit coupling, so its gap with that may be too wide."]}, "run_times": {"this_property": ["r²SCAN+U single point with density of states (36 atoms, 45 k-points, 462-point k-mesh for the density of states, spin-polarised): 7.8 min on 16 vCPUs (Intel Xeon)."]}}